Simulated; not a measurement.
{"formula": "La3AgSiS7", "space_group": "P6_3", "property": "point defect", "of": {"defect": "Zr on La's site"}, "method": {"name": "DD-RSH-CAM supercell at one k-point, with the atoms held where r²SCAN left them after a search in PBEsol, and corrected for its size", "program": "VASP 6.6.1, with our DFT code for the band gap and the permittivities, and pydefect 0.10.1 for the correction", "known_error": "Seventeen donors' levels were 0.19 eV from measured ones on average, but the six deeper than 0.1 eV were 0.4 off and the worst 1.7."}, "notes": ["Charges from +1 to −1 were calculated, in a supercell of 48 atoms whose images lie 10.5 Å apart. There, at one mean-value k-point, away from Γ, VASP relaxed twelve defect structures with PBEsol, and then, with r²SCAN, the best at each charge that the defect held. A relaxation stops, often at its first step in the second functional, once it is predicted to gain under 4 meV more in the first or 8 meV in the second, and that gain is counted. One that runs out of steps may have up to 50 meV left. The size correction (after Kumagai and Oba) uses a static permittivity of 14.9 to 15.6 by axis.", "VASP then ran DD-RSH-CAM on four of the defect's structures and on the perfect cell, with the atoms held. Those are the states that were stable in r²SCAN or might become so, with any other spin that lay lowest in PBEsol but that neither of the two could hold, and the hybrid hasn't tested any other charge. The valence-band top is the perfect cell's highest level, moved by r²SCAN's step from its k-point to the true top, and the gap of 3.1 eV is DD-RSH-CAM's by our DFT code. DD-RSH-CAM's share of exact exchange falls from 100% at short range to 15% at long range, which is the inverse of the crystal's electronic permittivity, and is half way between at 0.4 Å.", "Where Zr has a partly filled d or f shell, its levels are less sure, since its structures and spins come from semilocal functionals, and a hybrid too can misplace such a shell. Much of the conduction-band bottom lies on La, whose 4f levels r²SCAN misplaces, so the defect's levels are less sure than usual.", "Only the nearest neighbours are listed, so longer bonds may be left out.", "The remaining notes are on the crystal's structure and ground state.", "r²SCAN puts Cu's and Ag's filled d levels too high, so such a compound's gap is typically 0.6 to 1.1 eV too narrow, and can close."], "values": {"host_band_gap_eV": 3.09, "stable_charges": [1, 0], "further_charges_may_be_stable": true, "transition_levels": [{"charges": "+1/0", "above_valence_band_eV": 2.34, "below_conduction_band_eV": 0.75}]}, "structure": {"cell": {"a": 10.497, "c": 5.817}, "sites": [["Ag", "2a", 0, 0, 0], ["La", "6c", 0.121, 0.3596, 0.0363], ["Si", "2b", "1/3", "2/3", 0.6251], ["S", "2b", "1/3", "2/3", 0.2638], ["S", "6c", 0.0868, 0.2637, 0.5243], ["S", "6c", 0.1194, 0.5935, 0.7659]], "relaxed_in": "r²SCAN", "starting_structure": "a measured one from the Crystallography Open Database"}, "ground_state": {"method": "r²SCAN", "program": "our DFT code", "energy_above_hull_meV_per_atom": 0, "magnetic_order": "none"}, "notes_on_the_results": {"notes": ["As the Fermi level rises through the gap, the defect's charge goes from +1 to 0. (+1/0) lies 2.34 eV above the valence-band top and 0.75 eV below the conduction-band bottom. No negative state was found to be stable in the gap (but no starting structure put a second electron into the first one's distortion).", "Counting from the valence-band top, the study from r²SCAN's energies, in HSE06's gap of 2.8 eV, has (+1/0) at 2.11 eV. That puts (+1/0) 0.69 eV below HSE06's conduction-band bottom. That study's energy at a charge of 0 isn't plain r²SCAN's, whose self-interaction tends to spread a carrier. The trapped electron's energy is taken from its orbital, as calculated in the same structure without that carrier.", "At a charge of +1, it has 8 S at 2.60 to 3.23 Å and 1 Ag at 3.18 Å, where La had 8 S at 2.92 to 3.15 Å and 1 Ag at 3.33 Å. At a charge of 0, with one unpaired electron and 89% of the atoms' spin on one Zr, it has 8 S at 2.75 to 3.12 Å and 1 Ag at 3.27 Å, where La had 8 S at 2.92 to 3.15 Å and 1 Ag at 3.33 Å.", "With self-interaction taken out, the study in r²SCAN traps an electron 0.69 eV from the conduction-band bottom, at a charge of 0. Methods can differ by half an eV or more on such a carrier, even on one structure."]}, "run_times": {"this_property": ["Our DFT code, r²SCAN DFPT permittivity and Born charges with their ground state (24 atoms, 45 k-points, further k-points of its own for the field's response): 58 s on 16 vCPUs (AMD EPYC).", "Our DFT code, RPA@r²SCAN dielectric matrix at one q-point with its ground state (24 atoms, 2 k-points, 2,316 empty bands, 100 eV screening cutoff): 1.7 min on 16 vCPUs (AMD EPYC).", "Our DFT code, DD-RSH-CAM single point (24 atoms, 36 k-points): 2.3 min on 32 vCPUs (AMD EPYC).", "Our DFT code, DD-RSH-CAM's screened stand-in single point with band energies (24 atoms, 36 k-points, bands at 2 k-points): 2.3 min on 32 vCPUs (AMD EPYC).", "Our DFT code, r²SCAN single point (24 atoms, 36 k-points): 22 s on 4 vCPUs (AMD EPYC).", "Our DFT code, HSE06 single point with band energies (24 atoms, 36 k-points, bands at 2 k-points): 3.0 min on 32 vCPUs (AMD EPYC).", "Our DFT code, r²SCAN single point with band energies (24 atoms, 45 k-points, bands at 4 k-points): 31 s on 4 vCPUs (AMD EPYC).", "Our DFT code, r²SCAN DFPT Γ-point phonons, permittivity and Born charges with their ground state (24 atoms, 45 k-points, further k-points of its own for the field's response): 2.6 min on 16 vCPUs (AMD EPYC).", "pydefect, finite-size charge corrections, 19 runs: 2 to 4 s each on 4 vCPUs, summing to 46 s.", "Its runs, timed or not, include those on the perfect crystal, and the semilocal search for the defect's structures."]}}